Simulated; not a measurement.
{"material": "amorphous SiO₂/largely crystalline HfO₂ with an oxide layer of 50% Ga and 50% Sn", "family": "dipole layers between amorphous silica and largely crystalline hafnia", "design": {"dopant": "Sn", "codopant": "Ga", "share": 50}, "added_cations_1e14_per_cm2": {"Ga": 3.63, "Sn": 3.63}, "method": "Learned potentials made this structure. NEP89 quenched the two films, and PET-MAD relaxed them, and then, with every mass set to 25 u, melted the middle of the stack at 5000 K, held it at 3200 K for 4.5 ps, cooled it to 1400 K in 9 ps and then to 100 K, and relaxed it. r²SCAN at 500 eV (PAW, Γ point, dipole correction) then relaxed it for up to 12 steps, towards 0.12 eV/Å. Atoms tagged 0 stayed where the potentials put them, and those tagged 2 moved as one body. The undoped stacks' and crystalline oxides' values were calculated beforehand in the DFT code, with the same PAW files. A threshold shift is the vacuum step of a blank, which is the same stack with a layer of HfO₂, less this stack's.", "check_against_measurements": "This method missed its check: for six elements, differences between mean shifts were 0.32 V off, where 0.25 was allowed and predicting no change gives 0.44. That supports a large change's direction, and not its size. The other quantities are unchecked. No measured shift was compared for Ga. No measured shift was compared for Sn.", "limits": "There is no silicon channel, gate metal or fixed charge, and the layer was put at the interface by hand. The potentials have no explicit long-range electrostatics. PET-MAD's energies favour large dipoles more than r²SCAN's do, so it probably exaggerates differences between layers. The slab's free faces can set its gap. The melt's height is fixed by an assumed volume for each oxide, which the added thickness mostly repeats.", "note": "This is one small glass. Its step scatters from glass to glass by 0.6 to 1.2 V, depending on the layer, so only the mean of many is a prediction. A state's shares are as the DFT code divides it among the atoms, and another division would give other shares.", "zero_of_the_shifts": "The blank only adds HfO₂ to HfO₂, which should shift nothing, yet its vacuum step lies 0.26 ± 0.05 V from that of the stack with no layer, for an unknown cause. So the zero of these shifts is unsure by about that much, and those from the blank were mostly more negative than the measured ones.", "threshold_shift_of_all_cells_V": {"mean": 0.035, "standard_error": 0.071, "cells": 122, "mean_from_the_stack_with_no_layer": 0.296}, "r2SCAN": {"vacuum_step_hafnia_less_silica_eV": -0.526, "slab_gap_eV": 3.253, "highest_filled_state_shares": {"O": 0.95, "Si": 0.0, "Hf": 0.04, "Ga": 0.0, "Sn": 0.01}, "lowest_empty_state_shares": {"O": 0.6, "Si": 0.05, "Hf": 0.04, "Ga": 0.06, "Sn": 0.25}, "threshold_shift_V": -0.424, "largest_force_left_eV_per_angstrom": 0.084, "dopants": {"Ga": {"effective_coordination_number": 3.95, "oxygen_bond_angstrom": 1.852, "share_of_its_oxygens_on_Si": 0.29, "share_of_its_oxygens_on_Hf": 0.5}, "Sn": {"effective_coordination_number": 4.79, "oxygen_bond_angstrom": 2.015, "share_of_its_oxygens_on_Si": 0.39, "share_of_its_oxygens_on_Hf": 0.44}}, "Si_O_Si_bridges": 42, "oxygens_on_one_Si": 11, "O_O_bonds": 0}, "structure_from_the_learned_potentials": {"cell_angstrom": [10.5, 10.5, 29.0], "elements": "O O O O Si O O Si O O O Si O O Si O O Si O O O O O O O O O O Si O Si O Si O O Si O Si O O O O Si O Si O O Si O O Si Si Si O O Si O O O O O Si Si O Si Si O Si Si Si O O O O O O O O O O Hf Hf Hf Hf Hf O Hf O O Hf Hf O O O O O O O O Hf O O O Hf Hf O Hf O O Hf Hf O Hf O O Hf O O O O O O Hf O O Hf Hf Hf O O Hf Hf Hf O Hf O O O O O O O O O Ga O O O O O O O Sn O O O O Ga Ga O Ga Sn Sn O O Sn", "tags": "0100001010110000100011001011011001110111011010101010100011111110001101102121212122212111221212222211221212211112222121111221121121112222111112211111111111111111111111", "positions_angstrom": [[1.927, 1.31, 7.699], [8.942, 2.259, 14.243], [3.949, 4.829, 5.928], [0.362, 1.265, 5.578], [1.901, 1.433, 6.066], [4.692, 8.739, 5.444], [6.662, 8.576, 12.903], [2.369, 4.428, 6.058], [3.004, 1.078, 10.919], [0.579, 6.617, 7.502], [0.679, 6.338, 11.999], [5.368, 9.271, 13.568], [9.398, 4.539, 7.279], [5.057, 4.369, 8.129], [8.849, 8.543, 6.124], [2.846, 0.21, 5.552], [2.604, 9.023, 11.07], [0.757, 1.27, 8.816], [10.086, 7.746, 5.403], [2.122, 8.178, 5.923], [7.022, 3.676, 13.21], [8.913, 9.669, 12.153], [7.41, 8.107, 5.491], [7.438, 3.297, 8.504], [6.054, 4.424, 10.625], [5.612, 6.641, 6.738], [4.558, 7.928, 9.569], [1.995, 6.92, 9.779], [5.364, 5.053, 6.698], [1.7, 3.195, 12.312], [4.971, 3.554, 11.472], [6.166, 9.104, 7.562], [8.04, 3.655, 7.027], [3.584, 3.575, 10.554], [0.232, 5.01, 9.626], [8.361, 7.412, 9.14], [9.86, 1.13, 8.011], [1.754, 10.357, 11.037], [5.427, 1.972, 11.41], [1.091, 2.482, 9.844], [2.357, 2.89, 5.505], [9.468, 4.591, 12.944], [7.981, 8.38, 11.986], [6.804, 4.389, 6.217], [2.271, 2.724, 10.913], [1.598, 4.3, 7.514], [4.678, 10.063, 12.294], [5.981, 8.136, 6.254], [8.928, 2.204, 11.81], [1.528, 5.65, 5.303], [4.674, 0.606, 11.089], [9.491, 1.085, 6.424], [6.501, 4.559, 9.083], [8.904, 10.156, 5.972], [3.611, 9.394, 7.75], [0.962, 7.053, 5.985], [4.524, 3.973, 12.974], [9.798, 7.297, 9.915], [7.575, 8.206, 10.369], [0.902, 10.406, 9.68], [7.439, 5.992, 8.927], [8.542, 3.265, 12.992], [3.26, 7.63, 10.501], [8.875, 8.168, 7.698], [4.966, 9.235, 8.641], [0.256, 5.11, 8.017], [3.615, 6.781, 11.813], [9.933, 6.119, 13.124], [3.306, 9.262, 6.15], [0.568, 6.422, 10.359], [5.142, 10.479, 9.675], [8.444, 2.309, 6.204], [2.586, 6.545, 23.635], [4.145, 3.186, 18.486], [2.582, 1.296, 23.638], [9.542, 7.781, 19.775], [6.084, 8.985, 23.693], [5.7, 2.702, 16.042], [4.331, 1.335, 21.683], [9.348, 2.6, 19.737], [9.584, 5.174, 22.163], [4.334, 2.589, 23.267], [0.835, 7.837, 23.265], [9.728, 4.027, 18.278], [7.833, 7.838, 23.265], [6.004, 5.317, 20.004], [0.758, 6.594, 19.568], [6.463, 2.547, 18.99], [7.833, 1.338, 21.682], [0.834, 2.587, 23.266], [0.672, 1.544, 19.527], [2.584, 8.986, 23.697], [0.678, 0.258, 17.989], [0.836, 4.059, 21.877], [0.83, 1.337, 21.681], [2.584, 3.737, 23.695], [9.583, 6.542, 23.635], [7.831, 6.588, 21.68], [4.674, 0.391, 17.781], [2.583, 9.702, 18.13], [6.082, 6.544, 23.635], [9.584, 3.733, 23.688], [3.021, 5.594, 14.517], [2.586, 10.424, 22.168], [9.635, 9.177, 18.31], [6.084, 1.296, 23.638], [6.084, 5.174, 22.164], [7.753, 4.95, 18.073], [9.62, 5.301, 20.027], [7.837, 6.54, 19.436], [4.593, 1.609, 19.476], [7.834, 9.311, 21.877], [6.084, 10.424, 22.168], [9.584, 8.982, 23.688], [6.084, 3.736, 23.692], [7.87, 1.263, 19.542], [4.332, 6.586, 21.678], [0.032, 8.609, 16.433], [6.232, 7.807, 19.748], [1.044, 3.229, 18.681], [4.559, 5.803, 17.803], [4.334, 4.059, 21.878], [4.334, 7.836, 23.265], [9.613, 0.043, 20.036], [1.452, 8.717, 13.741], [7.834, 2.589, 23.266], [6.214, 9.115, 18.229], [5.807, 4.123, 17.732], [4.334, 9.309, 21.878], [2.588, 5.806, 20.027], [2.455, 3.653, 14.089], [4.436, 6.674, 19.607], [9.586, 10.424, 22.165], [0.838, 9.31, 21.879], [2.584, 5.174, 22.165], [7.833, 4.06, 21.876], [6.087, 0.153, 20.032], [2.673, 0.56, 19.759], [1.272, 8.359, 18.814], [7.949, 7.934, 17.915], [5.674, 5.227, 15.649], [9.584, 1.292, 23.638], [0.833, 6.585, 21.681], [2.504, 7.491, 16.249], [0.722, 6.876, 16.218], [8.732, 7.079, 12.628], [7.904, 10.416, 18.047], [4.013, 8.518, 18.871], [0.146, 6.328, 14.538], [2.734, 10.309, 16.151], [1.0, 0.452, 12.271], [0.023, 0.479, 14.843], [9.689, 0.737, 12.973], [4.398, 8.064, 14.144], [0.991, 3.348, 15.276], [5.652, 10.396, 14.684], [5.51, 8.299, 16.615], [10.189, 2.159, 15.65], [1.193, 9.623, 15.308], [9.203, 2.589, 17.055], [5.742, 3.815, 14.474], [2.636, 7.235, 13.479], [4.487, 1.003, 15.848], [3.51, 2.124, 14.589], [0.256, 5.839, 17.669], [4.408, 6.789, 16.008]]}, "structure_after_r2SCAN": {"cell_angstrom": [10.5, 10.5, 29.0], "elements": "O O O O Si O O Si O O O Si O O Si O O Si O O O O O O O O O O Si O Si O Si O O Si O Si O O O O Si O Si O O Si O O Si Si Si O O Si O O O O O Si Si O Si Si O Si Si Si O O O O O O O O O O Hf Hf Hf Hf Hf O Hf O O Hf Hf O O O O O O O O Hf O O O Hf Hf O Hf O O Hf Hf O Hf O O Hf O O O O O O Hf O O Hf Hf Hf O O Hf Hf Hf O Hf O O O O O O O O O Ga O O O O O O O Sn O O O O Ga Ga O Ga Sn Sn O O Sn", "tags": "0100001010110000100011001011011001110111011010101010100011111110001101102121212122212111221212222211221212211112222121111221121121112222111112211111111111111111111111", "positions_angstrom": [[1.927, 1.31, 7.699], [8.923, 2.272, 14.182], [3.949, 4.829, 5.928], [0.362, 1.265, 5.578], [1.901, 1.433, 6.066], [4.692, 8.739, 5.444], [6.742, 8.519, 12.859], [2.369, 4.428, 6.058], [3.034, 1.066, 10.891], [0.579, 6.617, 7.502], [0.771, 6.338, 11.888], [5.449, 9.248, 13.475], [9.398, 4.539, 7.279], [5.057, 4.369, 8.129], [8.849, 8.543, 6.124], [2.846, 0.21, 5.552], [2.653, 9.011, 10.976], [0.757, 1.27, 8.816], [10.086, 7.746, 5.403], [2.122, 8.178, 5.923], [7.104, 3.719, 13.0], [8.876, 9.787, 12.043], [7.41, 8.107, 5.491], [7.438, 3.297, 8.504], [6.033, 4.459, 10.591], [5.612, 6.641, 6.738], [4.612, 7.918, 9.559], [2.063, 6.903, 9.683], [5.364, 5.053, 6.698], [1.746, 3.152, 12.35], [4.968, 3.555, 11.419], [6.166, 9.104, 7.562], [8.04, 3.655, 7.027], [3.57, 3.568, 10.522], [0.245, 5.001, 9.614], [8.39, 7.399, 9.127], [9.86, 1.13, 8.011], [1.797, 10.333, 10.989], [5.452, 1.983, 11.336], [1.096, 2.465, 9.859], [2.357, 2.89, 5.505], [9.547, 4.663, 12.993], [8.065, 8.411, 11.956], [6.804, 4.389, 6.217], [2.281, 2.702, 10.929], [1.598, 4.3, 7.514], [4.748, 10.029, 12.199], [5.981, 8.136, 6.254], [9.115, 2.312, 11.737], [1.528, 5.65, 5.303], [4.705, 0.612, 11.037], [9.491, 1.085, 6.424], [6.509, 4.57, 9.068], [8.904, 10.156, 5.972], [3.611, 9.394, 7.75], [0.962, 7.053, 5.985], [4.554, 3.931, 12.929], [9.849, 7.297, 9.859], [7.63, 8.179, 10.362], [0.925, 10.388, 9.642], [7.465, 5.987, 8.9], [8.637, 3.325, 12.924], [3.301, 7.6, 10.471], [8.875, 8.168, 7.698], [4.966, 9.235, 8.641], [0.256, 5.11, 8.017], [3.612, 6.742, 11.78], [10.092, 6.165, 13.05], [3.306, 9.262, 6.15], [0.634, 6.432, 10.276], [5.159, 10.51, 9.612], [8.444, 2.309, 6.204], [2.896, 6.434, 23.349], [4.407, 3.038, 18.202], [2.892, 1.185, 23.352], [9.822, 7.679, 19.533], [6.393, 8.874, 23.407], [5.909, 2.68, 15.822], [4.64, 1.224, 21.397], [9.722, 2.546, 19.61], [9.894, 5.063, 21.877], [4.644, 2.478, 22.981], [1.145, 7.726, 22.979], [10.022, 3.919, 18.086], [8.142, 7.727, 22.979], [6.272, 5.201, 19.676], [1.059, 6.517, 19.323], [6.723, 2.502, 18.812], [8.143, 1.227, 21.396], [1.144, 2.476, 22.98], [0.992, 1.421, 19.245], [2.894, 8.875, 23.411], [0.948, 0.155, 17.688], [1.145, 3.948, 21.591], [1.14, 1.226, 21.395], [2.894, 3.626, 23.409], [9.892, 6.431, 23.349], [8.141, 6.477, 21.394], [4.944, 0.287, 17.538], [2.868, 9.568, 17.84], [6.392, 6.434, 23.349], [9.894, 3.622, 23.402], [3.185, 5.564, 14.512], [2.896, 10.313, 21.882], [9.895, 9.089, 18.083], [6.393, 1.185, 23.352], [6.393, 5.063, 21.878], [8.057, 4.861, 17.807], [9.93, 5.195, 19.746], [8.129, 6.451, 19.159], [4.902, 1.492, 19.234], [8.143, 9.2, 21.591], [6.394, 10.314, 21.881], [9.894, 8.871, 23.402], [6.394, 3.625, 23.406], [8.219, 1.255, 19.186], [4.641, 6.475, 21.392], [0.226, 8.557, 16.195], [6.52, 7.699, 19.48], [1.32, 3.064, 18.287], [4.74, 5.691, 17.565], [4.643, 3.948, 21.592], [4.643, 7.725, 22.979], [9.91, -0.035, 19.738], [1.629, 8.802, 13.575], [8.144, 2.478, 22.98], [6.514, 9.037, 17.989], [6.063, 4.068, 17.558], [4.644, 9.198, 21.592], [2.878, 5.697, 19.756], [2.414, 3.675, 14.156], [4.713, 6.595, 19.349], [9.895, 10.313, 21.879], [1.147, 9.199, 21.593], [2.894, 5.063, 21.879], [8.143, 3.95, 21.59], [6.432, 0.066, 19.73], [2.958, 0.435, 19.481], [1.533, 8.272, 18.558], [8.239, 7.83, 17.657], [5.956, 5.241, 15.454], [9.894, 1.181, 23.352], [1.143, 6.474, 21.395], [2.753, 7.537, 16.118], [0.995, 6.871, 16.101], [8.925, 7.197, 12.639], [8.19, 10.312, 17.764], [4.297, 8.424, 18.62], [0.537, 6.345, 14.353], [2.949, 10.287, 15.908], [1.033, 0.453, 12.203], [0.063, 0.468, 14.733], [9.736, 0.792, 12.886], [4.492, 8.036, 14.028], [0.874, 3.35, 15.277], [5.765, 10.421, 14.524], [5.803, 8.204, 16.38], [10.134, 2.061, 15.619], [1.336, 9.686, 15.145], [9.212, 2.316, 17.13], [5.862, 3.838, 14.308], [2.687, 7.207, 13.481], [4.657, 1.041, 15.701], [3.496, 2.211, 14.671], [0.544, 5.744, 17.451], [4.644, 6.738, 15.823]]}, "run_times": ["melt and quench of 2 cells with the learned potential PET-MAD, 64 runs (166 atoms): 2,485 to 5,979 s each on 4 vCPUs (AMD EPYC, Intel Xeon).", "r²SCAN relaxation, 128 runs (166 atoms): 150 to 1,558 s each on 16 vCPUs (AMD EPYC, Intel Xeon).", "HSE06 single point, 4 runs (166 atoms): 434 to 637 s each on 16 vCPUs (AMD EPYC)."]}